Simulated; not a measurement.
{"formula": "SrPuBr6", "space_group": "R-3", "property": "effective masses", "method": {"name": "r²SCAN+rVV10 without spin–orbit coupling or phonons, as the bare bands' conductivity masses, averaged over each edge's carriers at 300 K", "program": "The DFT code and BoltzTraP2 26.3.1"}, "notes": ["A carrier's mass is the harmonic mean over directions.", "The distance to the next band is the least at one k-point, among the states within 0.1 eV of the edge.", "A density-of-states mass is that of one band with both spins which would hold as many carriers.", "The moments are held in their order, which a real crystal may have lost at 300 K. Another order, even of nearly the same energy, can halve or double a heavy mass.", "In reality an actinide's 5f bands are much changed by spin–orbit coupling and by correlation, which are left out, so the figures for any edge that is made of them are only a rough guide.", "Coordinates of k are in the reciprocal axes of the conventional cell.", "The remaining notes are on the crystal's structure and ground state.", "A partly filled 5f shell has several states in r²SCAN, and a calculation can end in one that is up to 0.1 eV per atom above the lowest, with another gap and another ranking of the magnetic orders.", "r²SCAN puts the filled 5f levels of plutonium too high and the empty ones too low, so the real gap may be much wider than r²SCAN's, as it was by 1.5 to 2 eV in our tests of three dioxides.", "r²SCAN+rVV10 can choose the wrong magnetic order, or give one to a crystal that really has none."], "caution": "Some of these results are doubtful; see the notes after them.", "values": {"electron_mass_mₑ": 15, "electron_masses_by_direction_mₑ": {"in the ab plane": 25, "along c": 8.2}, "electron_density_of_states_mass_mₑ": 6.3, "effective_density_of_conduction_states_at_300_K_per_cm3": 4e+20, "conduction_bottom_at": "zone-boundary point k = (0, 0, 1.5)", "distance_to_the_next_conduction_band_of_its_spin_eV": 0.23, "distance_to_the_conduction_bottom_of_the_other_spin_eV": 1.18, "hole_mass_mₑ": 3.1, "hole_masses_by_direction_mₑ": {"in the ab plane": 7.5, "along c": 1.4}, "hole_density_of_states_mass_mₑ": 2.5, "effective_density_of_valence_states_at_300_K_per_cm3": 9.9e+19, "valence_top_at": "Γ", "distance_to_the_next_valence_band_of_its_spin_eV": 0.09, "distance_to_the_valence_top_of_the_other_spin_eV": 0.37}, "structure": {"cell": {"a": 6.949, "c": 19.983}, "sites": [["Sr", "3a", 0, 0, 0], ["Pu", "3b", 0, 0, 0.5], ["Br", "18f", -0.0024, 0.3616, 0.0857]], "relaxed_in": "r²SCAN+rVV10", "starting_structure": "a calculated one from the Alexandria database"}, "ground_state": {"method": "r²SCAN+rVV10", "program": "dft", "energy_above_hull_meV_per_atom": 32, "magnetic_order": "ferromagnetic", "kind_of_order_is_decided_in_this_method": false}, "notes_on_the_results": {"notes": ["HSE06 puts the valence top at zone-boundary point k = (0, 0, 1.5), so the holes' masses may differ from these.", "The gap of these bands, 0.88 eV, is well under HSE06's, 2.10, so their edges may be other states than the real ones, or have other shapes.", "The remaining notes are on the crystal's structure and ground state.", "The ground state's moments on plutonium are the spins alone, without the orbital moments that spin–orbit coupling brings. The real moments on plutonium, and their order, may be quite different, or they may vanish.", "The magnetic order is undecided, since the lowest states are too close to rank with confidence.", "The gap depends on the order: in r²SCAN+rVV10 and on the same k-points, another state, with opposed spins and no net moment, has a gap that is 0.09 eV wider."], "on_the_method": {"known_error": "We have no test on magnets or on bands as narrow as its electrons' and holes', whose masses depend strongly on the functional, and whose real carriers often hop as small polarons."}}, "run_times": {"this_property": ["r²SCAN+rVV10 single point with band energies, 5 runs (8 atoms, 200 k-points, spin-polarised): from 25 s (bands at 40 k-points) to 73 s (bands at 320 k-points) on 16 vCPUs (Intel Xeon), summing to 4.2 min.", "BoltzTraP2, band interpolation and Boltzmann transport (8 atoms, 10 bands, 310 irreducible k-points): 5 s on 4 vCPUs (AMD EPYC).", "Together these used 67 vCPU-minutes."]}}